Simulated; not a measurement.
{"formula": "Mg3Ni", "space_group": "P4_2/mnm", "property": "orbital make-up of the electronic states", "method": {"name": "r²SCAN, with Löwdin's projections of the states", "program": "our DFT code", "known_error": "In our tests on 61 crystals, our DFT code and VASP agreed within 0.05 eV on a centre and 1 point on a share nine times in ten, but another choice of orbitals often changes a share by 10 to 60% of itself, and typically moves a centre by 0.1 eV, or by 0.3 for an early metal's d and 0.7 for a metal's p."}, "notes": ["Our DFT code projects the states on free atoms' orbitals, made orthogonal by Löwdin's method, and our own script averages over energy, so counts and shares are approximate.", "A shell's centre is the mean energy of the middle 80% of its filled states, over all its element's atoms, and its marks are the means around their 10% and 90% points. Its count includes its share of the bonds, so a formally empty shell has one too.", "Energies are from the Fermi level, and states are counted down to −12 eV. A shell may have gaps between its marks, so its centre is a mean and needn't be a level. Weight in a distant band can pull a mark far out, and the centre too.", "Densities of states are of both spins, and are converged to about 5%, except beside narrow peaks and in dips. Those at the Fermi level are averaged over about 0.1 eV, so beside a steep edge they take in its tail."], "caution": "Some of these results are doubtful; see the notes after them.", "structure": {"cell": {"a": 6.688, "c": 6.995}, "sites": [["Mg", "4c", 0, 0.5, 0], ["Mg", "8j", 0.1658, 0.1658, 0.2473], ["Ni", "4f", 0.3738, 0.3738, 0]], "relaxed_in": "r²SCAN", "starting_structure": "a calculated one from the Alexandria database"}, "values": {"filled_shells": {"Ni 3d": {"electrons_per_atom": 9.1, "centre_eV": -1.72, "lower_mark_eV": -2.5, "upper_mark_eV": -0.9}}, "states_at_the_fermi_level_per_eV_per_atom": 0.56, "mean_states_per_eV_per_atom_in_ranges_from_the_fermi_level": {"−1.5 to 0 eV": 0.9, "−0.3 to 0 eV": 0.53, "0 to 0.3 eV": 0.49, "0 to 1.5 eV": 0.35}, "shares_at_the_fermi_level_percent": {"Ni 3d": 27, "the rest": 73}, "states_at_the_fermi_level_per_eV_per_atom_of_its_element": {"Ni 3d": 0.6}}, "ground_state": {"method": "r²SCAN", "program": "our DFT code", "energy_above_hull_meV_per_atom": 36, "magnetic_order": "none"}, "notes_on_the_results": {"notes": ["Within 1.5 eV of the Fermi level the density of states, per eV and atom and averaged over about 0.1 eV, is highest (2.72) at −1.45 eV. It stays above half of that from −1.68 to −1.23 eV, which reaches beyond those 1.5 eV. Within 1.5 eV of the Fermi level it is lowest (0.23) at +1.40 eV.", "The rest of the states lies in shells that aren't named, such as most elements' outer s, or in no orbital, as between the atoms. At the Fermi level it is so large that the named shells are a poor description. Most metals' empty p shells aren't projected on, so their neighbours' counts and shares take in part of that weight."]}, "run_times": {"this_property": ["Our DFT code, r²SCAN single point with density of states (16 atoms, 180 k-points, 10×10×10 k-mesh for the density of states): 29 s on 16 vCPUs (AMD EPYC)."]}}